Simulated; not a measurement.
{"formula": "CaMgSiO4", "space_group": "Pnma", "property": "relaxed structure and ground state", "method": {"name": "PBE", "program": "dft", "in_general": "The crystal is relaxed with density functional theory in a plane-wave PAW code, using PBE, a GGA functional, with spin. DFT starts from a learned potential's guess (PET-MAD or PET-OMat) where that lies near the starting structure, and from the starting structure too where the guess goes far. A few collinear magnetic orders are tried wherever a moment survives, and the relaxation keeps the starting symmetry unless such an order lowers it. All this is at 0 K, for perfectly ordered crystals, without zero-point energy, spin–orbit coupling, a Hubbard U or long-range dispersion forces."}, "structure": {"cell": {"a": 11.214, "b": 6.424, "c": 4.866}, "sites": [["Ca", "4c", 0.2227, 0.25, 0.4798], ["Mg", "4a", 0, 0, 0], ["Si", "4c", 0.4185, 0.25, 0.9105], ["O", "4c", 0.0511, 0.25, 0.7476], ["O", "4c", 0.422, 0.25, 0.246], ["O", "8d", 0.1475, 0.5446, 0.2717]], "relaxed_in": "PBE", "starting_structure": "a measured one from the Crystallography Open Database", "before_relaxation": {"space_group": "Pnma", "cell": {"a": 11.11, "b": 6.389, "c": 4.828}, "sites": [["Ca", "4c", 0.2232, 0.25, 0.4775], ["Mg", "4a", 0, 0, 0], ["Si", "4c", 0.4184, 0.25, 0.911], ["O", "4c", 0.051, 0.25, 0.746], ["O", "4c", 0.4223, 0.25, 0.2457], ["O", "8d", 0.1475, 0.5457, 0.2733]]}}, "values": {"volume_Å3_per_atom": 12.52, "density_g_per_cm3": 2.96, "formation_energy_eV_per_atom": -2.953, "band_gap_eV": 4.66, "least_direct_gap_eV": 4.66, "magnetic_order": "none"}, "measured": ["Measured at an unlisted temperature: a = 11.110 Å, b = 6.389 Å and c = 4.828 Å (Pilati et al., Acta Crystallographica B, 1995; COD 2101344). The relaxed volume is 2.3% larger. In the measured cell, the relaxed fractional coordinates put every atom within 0.02 Å of its measured place."], "notes_on_the_results": {"notes": ["Relaxed CaMgSiO₄: space group Pnma, 28 atoms in the primitive cell, 12.52 Å³ per atom, 2.96 g/cm³", "Neighbours: Ca has 6 O at 2.31 to 2.51 Å [CaO₆ octahedron, angles 66 to 110°]. Mg has 6 O (2 at 2.10, 2 at 2.14 and 2 at 2.21 Å) [MgO₆ octahedron, angles 75 to 105°]. Si has 4 O (1 at 1.63, 2 at 1.66 and 1 at 1.67 Å) [SiO₄ tetrahedron, angles 102 to 116°]. O1 has 1 Si at 1.67 Å, 2 Mg at 2.10 Å and 1 Ca at 2.32 Å. O2 has 1 Si at 1.63 Å, 2 Mg at 2.21 Å and 1 Ca at 2.51 Å. O3 has 1 Si at 1.66 Å, 1 Mg at 2.14 Å and 2 Ca at 2.31 and 2.42 Å. The shortest Mg–Si distance is 2.72 Å, Ca–Si 3.04 Å, Mg–Mg 3.21 Å, Ca–Mg 3.50 Å and Si–Si 3.80 Å.", "Formation energy: −2.953 eV per atom, from fcc Ca (space group Fm-3m), hcp Mg (space group P6_3/mmc), Si (space group Fd-3m) and O₂ molecules.", "Magnetism: no moments survive from a start with parallel spins.", "Band gap (PBE): 4.66 eV, direct, at Γ."]}, "run_times": {"this_calculation": ["PBE single point, 2 runs (28 atoms): 28 s (24 k-points, spin-polarised) and 49 s (120 k-points) on 4 vCPUs (Intel Xeon).", "PBE relaxation (28 atoms, 24 k-points, 6 steps): 37 s on 4 vCPUs (Intel Xeon).", "PBE single point with band energies (28 atoms, 24 k-points, bands at 66 k-points): 8 s on 16 vCPUs (AMD EPYC).", "PBE single point with band energies (28 atoms, 24 k-points, bands at 4 k-points): 20 s on 4 vCPUs (Intel Xeon).", "Together these used 11 vCPU-minutes."]}}